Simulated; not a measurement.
{"formula": "Cs3Sr2NpSe6", "space_group": "C2/m", "property": "altermagnetism and spin splitting", "method": {"name": "r²SCAN+rVV10", "program": "dft", "known_error": "Its classing of a given order agreed with a second analysis for all 137 antiferromagnets in our tests, so it is as sure as the calculated order and structure."}, "notes": ["These values belong to the calculated collinear order, which may well not be the real one, and another order would have others.", "In the calculated order, spins are opposed in all of the Np–Np pairs at 7.61 Å and in none at 7.63 Å. The real crystal's pattern can be another.", "The values leave out spin–orbit coupling.", "The remaining notes are on the crystal's structure and ground state.", "A partly filled 5f shell has several states in r²SCAN, and a calculation can end in one that is up to 0.1 eV per atom above the lowest, with another gap and another ranking of the magnetic orders.", "The moments on neptunium are the spins alone, without the orbital moment, which opposes the spin and is usually as large or larger. The real moments on neptunium, and their order, may be quite different, or they may vanish.", "r²SCAN puts the filled 5f levels of neptunium too high and the empty ones too low, so the real gap may be much wider than r²SCAN's.", "With spin–orbit coupling a gap in r²SCAN+rVV10 is usually too narrow, so it needn't be nearer the real one than the gap without.", "r²SCAN+rVV10 can choose the wrong magnetic order, or give one to a crystal that really has none."], "caution": "The crystal's structure or ground state is in some doubt; see the notes after the results.", "structure": {"cell": {"a": 7.628, "b": 13.169, "c": 8.674, "beta": 106.89}, "sites": [["Cs", "2a", 0, 0, 0], ["Cs", "4g", 0, 0.3231, 0], ["Sr", "4h", 0, 0.1655, 0.5], ["Np", "2d", 0, 0.5, 0.5], ["Se", "4i", 0.2663, 0, 0.6964], ["Se", "8j", 0.2137, 0.3496, 0.6907]], "relaxed_in": "r²SCAN+rVV10", "starting_structure": "a calculated one from the Alexandria database"}, "values": {"is_altermagnet": false, "largest_spin_moment_within_a_sphere_μB": 2.65}, "ground_state": {"method": "r²SCAN+rVV10", "program": "dft", "energy_above_hull_meV_per_atom": 37, "magnetic_order": "antiferromagnetic"}, "notes_on_the_results": {"notes": ["It isn't an altermagnet, since a translation takes one spin's atoms to the other's, which makes the two spins' bands the same at every k-point. None of the orders that were searched is one.", "The remaining notes are on the crystal's structure and ground state.", "The ground state's band edges weren't searched for again with spin–orbit coupling, so its gap with that may be too wide."]}}